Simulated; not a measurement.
{"material": "P6₃/mmc Ti₃Al(0001) on P6₃/mcm Ta₅N₆(0001)", "family": "joints between two conductors", "design": {"substrate": "Ta5N6", "film": "Ti3Al", "fit": 1}, "method": "One abrupt interface between two stoichiometric slabs in vacuum, at 0 K, with the film strained to the substrate. Indices are on the axes of each space group's standard setting. Each crystal was relaxed beforehand in r²SCAN+rVV10 in VASP. The learned potential PET-MAD ranked its faces and endings, and with D3 chose the arrangement, and but for magnetic metals and some other magnets set the film's thinning and inner displacements and each slab's far face, which DFT holds as they are. r²SCAN+rVV10 in our DFT code (PAW, 480 eV, dipole correction) relaxed up to 6 Å on each side of the interface, and the same atoms of each slab alone, for up to three pairs of endings. The values are those of the pair with the highest work of separation less the cost of its two cuts, which is the potential's less what the bare slabs gain in DFT.", "check_against_measurements": {"summary": "The works were compared with published values for 30 pairs. The 6 pairs of solid elements, whose values rest on estimated surface energies, were 0.27 J/m² off (root mean square), but the 24 of a metal on a carbide, nitride or boride, mostly measured as liquid drops and then raised by 28% (the median by which the solid metals' calculated surface energies exceed their liquids' measured surface tensions), were 1.3 J/m² too high on average, and their differences hardly beat predicting none (1.15 against 1.26 J/m²). The work functions of 41 faces, nearly all of elements, were 0.31 eV off, and 0.11 eV too low on average. Works between other compounds, and the distance, are unchecked. About a fifth of the library was added after this comparison: most of its magnets, ordered alloys and semimetals, every crystal of over 24 atoms, and those with Pr, Nd or a noble gas.", "properties": {"work of separation": {"bar": "missed, with an error in a change of 1.18 J/m², against a bar of 0.45 and 1.44 for predicting no change", "least_change_taken_as_resolved": "1.45 J/m²"}, "contact potential": {"bar": "missed, with an error in a change of 0.41 eV, against a bar of 0.30 and 0.82 for predicting no change", "least_change_taken_as_resolved": "0.45 eV"}}}, "warnings": ["Nothing tests how far the two crystals would react in time, or whether this interface could be grown. Other faces, endings or oxygen contents can give very different values."], "substrate": {"formula": "Ta5N6", "space_group": "P6_3/mcm", "lattice_lengths_A": [5.175, 5.175, 10.404], "face": "(0001)", "cells_in_the_ending": 1, "outer_planes_before_relaxing": "Ta, N₃ at 1.3 Å, Ta₃ at 2.6 Å (the cut goes through a plane of Ta₂, and leaves it partly filled, with Ta)", "on_the_relaxed_bare_face": "each element's outermost atom lies at a depth of 0.0 Å for Ta and 0.9 Å for N", "bare_work_function_eV": 3.97}, "film": {"formula": "Ti3Al", "space_group": "P6_3/mmc", "lattice_lengths_A": [5.74, 5.74, 4.624], "face": "(0001)", "cells_in_the_ending": 1, "outer_planes_before_relaxing": "Ti₃Al, Ti₃Al at 2.3 Å", "on_the_relaxed_bare_face": "each element's outermost atom lies at a depth of 0.0 Å for Al and 0.2 Å for Ti", "note": "The lattice lengths are the unstrained crystal's, and the bare levels the strained film's.", "bare_work_function_eV": 4.13}, "fit": "3 cells of Ti₃Al(0001) on 4 of Ta₅N₆(0001), with [01-10] along [11-20], in 92.8 Å² and 192 atoms; the film is strained by +4.1% and +4.1% in the plane and −2.3% along its normal", "values": {"work_of_separation_J_per_m2": 2.64, "shortest_distance_across_A": 2.93, "contact_potential_eV": 0.16}, "standard_errors": {}, "definitions": {"work_of_separation_J_per_m2": "The energy to part the interface into two relaxed slabs, with the film still strained.", "shortest_distance_across_A": "The shortest distance between an atom of the substrate and one of the film.", "contact_potential_eV": "The film's work function less the substrate's, on the bare faces that join."}, "search": ["the learned potential PET-MAD, with D3's dispersion, relaxed 32 placings, and has a work of separation of 2.69 J/m² for this one", "Ta₅N₆ ends, before relaxing and in one cell of its face, in Ta, N₃ at 1.3 Å, Ta₃ at 2.6 Å (the cut goes through a plane of Ta₂, and leaves it partly filled, with Ta)", "Ti₃Al ends, before relaxing and in one cell of its face, in Ti₃Al, Ti₃Al at 2.3 Å"], "other_endings": [], "bonding": "shortest distance across 2.93 Å (Al–Ta, the film's atom first); contacts within 1.17 times their covalent radii and 0.7 Å of both atoms' shortest: Al–Ta 3.2 per nm² at 2.93–2.95 Å, Ti–Ta 9.7 per nm² at 2.97–3.03 Å", "structure": {"cell_A": [[10.35, 0.0, 0.0], [-5.175, 8.963, 0.0], [0.0, 0.0, 40.32]], "symbols": "Ta N N N Ta Ta Ta N N N Ta Ta N N N Ta Ta Ta N N N Ta Ta N N N Ta Ta Ta N N N Ta Ta N N N Ta Ta Ta N N N Ta Ta N N N Ta Ta Ta N N N Ta Ta N N N Ta Ta Ta N N N Ta Ta N N N Ta Ta Ta N N N Ta Ta N N N Ta Ta Ta N N N Ta Ta N N N Ta Ta Ta N N N Ta Ta N N N Ta Ta Ta N N N Ta Ta N N N Ta Ta Ta N N N Ta Ta N N N Ta Ta Ta N N N Ta Ti Ti Ti Al Ti Ti Ti Al Ti Ti Ti Al Ti Ti Ti Al Ti Ti Ti Al Ti Ti Ti Al Ti Ti Ti Al Ti Ti Ti Al Ti Ti Ti Al Ti Ti Ti Al Ti Ti Ti Al Ti Ti Ti Al Ti Ti Ti Al Ti Ti Ti Al Ti Ti Ti Al", "substrate_atoms": 132, "positions_from_the_learned_potential_A": [[2.59, 1.49, 6.92], [9.43, 1.5, 7.83], [1.75, 2.93, 7.82], [1.76, 0.04, 7.83], [-1.71, 3.04, 9.18], [-1.68, 8.92, 9.18], [0.81, 1.48, 9.18], [1.75, 0.01, 10.5], [9.46, 1.5, 10.5], [1.73, 2.96, 10.5], [-0.0, 2.98, 11.75], [2.59, 1.49, 11.77], [0.83, 4.48, 13.04], [-1.71, 2.96, 13.04], [0.88, 1.53, 13.04], [-0.84, 1.45, 14.38], [1.68, 0.0, 14.38], [1.75, 3.03, 14.38], [-1.71, 2.96, 15.72], [0.88, 1.53, 15.72], [0.83, 4.48, 15.72], [2.59, 1.49, 17.0], [-0.0, 2.99, 17.01], [9.46, 1.51, 18.25], [1.72, 2.96, 18.25], [1.75, 0.01, 18.24], [-1.72, 3.04, 19.58], [-1.69, 8.92, 19.58], [0.8, 1.48, 19.58], [1.75, 0.04, 20.88], [9.42, 1.5, 20.91], [1.75, 2.93, 20.9], [2.57, 1.47, 21.9], [0.0, 5.97, 6.92], [6.84, 5.99, 7.83], [-0.84, 7.41, 7.82], [-0.82, 4.52, 7.83], [-4.3, 7.52, 9.18], [0.9, 4.44, 9.18], [-1.78, 5.96, 9.18], [-0.84, 4.49, 10.5], [6.88, 5.98, 10.5], [-0.86, 7.44, 10.5], [-2.59, 7.47, 11.75], [0.0, 5.97, 11.77], [3.41, 0.0, 13.04], [6.06, 7.44, 13.04], [-1.71, 6.01, 13.04], [-3.43, 5.93, 14.38], [-0.91, 4.48, 14.38], [-0.84, 7.51, 14.38], [6.06, 7.44, 15.72], [-1.71, 6.01, 15.72], [3.41, 0.0, 15.72], [0.0, 5.97, 17.0], [-2.59, 7.47, 17.01], [6.88, 5.99, 18.24], [-0.87, 7.44, 18.25], [-0.84, 4.49, 18.25], [-4.31, 7.53, 19.57], [0.9, 4.44, 19.58], [-1.78, 5.96, 19.59], [-0.82, 4.54, 20.91], [6.84, 5.98, 20.9], [-0.84, 7.41, 20.9], [0.03, 5.98, 21.9], [7.76, 1.49, 6.92], [4.26, 1.5, 7.83], [6.92, 2.93, 7.82], [6.94, 0.04, 7.83], [3.46, 3.04, 9.18], [3.49, 8.92, 9.18], [5.98, 1.48, 9.18], [6.92, 0.01, 10.5], [4.29, 1.5, 10.5], [6.9, 2.96, 10.5], [5.17, 2.98, 11.75], [7.76, 1.49, 11.77], [6.0, 4.48, 13.04], [3.47, 2.96, 13.04], [6.06, 1.53, 13.04], [4.34, 1.45, 14.38], [6.85, 0.0, 14.38], [6.92, 3.03, 14.38], [3.47, 2.96, 15.72], [6.06, 1.53, 15.72], [6.0, 4.48, 15.72], [7.76, 1.49, 17.0], [5.17, 2.99, 17.01], [4.29, 1.51, 18.25], [6.9, 2.96, 18.24], [6.92, 0.01, 18.25], [3.46, 3.04, 19.59], [3.49, 8.93, 19.59], [5.98, 1.48, 19.58], [6.94, 0.05, 20.9], [4.24, 1.5, 20.9], [6.91, 2.94, 20.88], [7.74, 1.52, 21.9], [5.18, 5.97, 6.92], [1.67, 5.99, 7.83], [4.33, 7.41, 7.82], [4.35, 4.52, 7.83], [0.88, 7.52, 9.18], [6.08, 4.44, 9.18], [3.39, 5.96, 9.18], [4.33, 4.49, 10.5], [1.7, 5.98, 10.5], [4.31, 7.44, 10.5], [2.58, 7.47, 11.75], [5.18, 5.97, 11.77], [3.41, 8.96, 13.04], [0.88, 7.44, 13.04], [3.47, 6.01, 13.04], [1.75, 5.93, 14.38], [4.26, 4.48, 14.38], [4.34, 7.51, 14.38], [0.88, 7.44, 15.72], [3.47, 6.01, 15.72], [3.41, 8.96, 15.72], [5.18, 5.97, 17.0], [2.59, 7.47, 17.01], [1.7, 5.99, 18.24], [4.31, 7.45, 18.24], [4.33, 4.49, 18.24], [0.87, 7.52, 19.58], [6.08, 4.44, 19.57], [3.39, 5.96, 19.57], [4.35, 4.53, 20.89], [1.68, 5.98, 20.87], [4.33, 7.42, 20.89], [5.17, 5.98, 21.88], [6.79, 5.96, 33.3], [4.4, 4.58, 33.29], [4.4, 7.35, 33.29], [6.92, 2.98, 33.4], [5.23, 2.98, 31.14], [7.77, 4.45, 31.14], [7.77, 1.51, 31.14], [5.2, 5.97, 31.06], [6.89, 5.97, 28.85], [4.36, 4.51, 28.85], [4.36, 7.43, 28.85], [6.93, 2.98, 28.85], [5.24, 2.96, 26.55], [7.78, 4.44, 26.54], [7.79, 1.5, 26.63], [5.2, 5.97, 26.64], [6.83, 5.97, 24.4], [4.38, 4.55, 24.41], [4.37, 7.39, 24.41], [6.95, 2.92, 24.32], [1.62, 8.95, 33.3], [-0.77, 7.56, 33.29], [4.4, 1.37, 33.29], [1.75, 5.96, 33.4], [0.06, 5.97, 31.14], [2.6, 7.44, 31.14], [2.6, 4.5, 31.14], [0.03, 8.96, 31.06], [1.72, 8.96, 28.85], [-0.81, 7.49, 28.85], [4.36, 1.46, 28.85], [1.75, 5.97, 28.85], [0.04, 5.96, 26.63], [2.58, 7.43, 26.55], [2.59, 4.51, 26.55], [0.03, 8.96, 26.6], [6.91, 0.01, 24.4], [-0.83, 7.46, 24.41], [4.34, 1.46, 24.39], [1.69, 5.97, 24.31], [1.62, 2.98, 33.3], [-0.77, 1.59, 33.29], [-0.77, 4.36, 33.29], [-3.43, 8.95, 33.4], [-5.12, 8.95, 31.14], [2.6, 1.46, 31.14], [-2.58, 7.49, 31.14], [0.03, 2.98, 31.06], [1.72, 2.98, 28.85], [-0.81, 1.52, 28.85], [-0.82, 4.44, 28.85], [-3.42, 8.96, 28.85], [0.07, 0.01, 26.55], [2.62, 1.47, 26.62], [-2.58, 7.5, 26.55], [0.02, 2.98, 26.6], [1.73, 2.97, 24.41], [-0.83, 1.51, 24.39], [-0.82, 4.47, 24.4], [1.78, 0.04, 24.32]], "relaxed_positions_A": [[2.59, 1.49, 6.92], [9.43, 1.5, 7.83], [1.75, 2.93, 7.82], [1.76, 0.04, 7.83], [-1.71, 3.04, 9.18], [-1.68, 8.92, 9.18], [0.81, 1.48, 9.18], [1.75, 0.01, 10.5], [9.46, 1.5, 10.5], [1.73, 2.96, 10.5], [-0.0, 2.98, 11.75], [2.59, 1.49, 11.77], [0.83, 4.48, 13.04], [-1.71, 2.96, 13.04], [0.88, 1.53, 13.04], [-0.84, 1.45, 14.38], [1.68, 0.0, 14.38], [1.75, 3.03, 14.38], [-1.71, 2.96, 15.72], [0.88, 1.53, 15.72], [0.83, 4.48, 15.72], [2.59, 1.5, 17.03], [-0.0, 2.99, 16.97], [9.47, 1.51, 18.2], [1.72, 2.97, 18.2], [1.74, 0.01, 18.19], [-1.71, 3.05, 19.55], [-1.68, 8.92, 19.55], [0.8, 1.47, 19.55], [1.76, 0.03, 20.82], [9.43, 1.51, 20.86], [1.73, 2.94, 20.86], [2.58, 1.49, 21.86], [0.0, 5.97, 6.92], [6.84, 5.99, 7.83], [-0.84, 7.41, 7.82], [-0.82, 4.52, 7.83], [-4.3, 7.52, 9.18], [0.9, 4.44, 9.18], [-1.78, 5.96, 9.18], [-0.84, 4.49, 10.5], [6.88, 5.98, 10.5], [-0.86, 7.44, 10.5], [-2.59, 7.47, 11.75], [0.0, 5.97, 11.77], [3.41, 0.0, 13.04], [6.06, 7.44, 13.04], [-1.71, 6.01, 13.04], [-3.43, 5.93, 14.38], [-0.91, 4.48, 14.38], [-0.84, 7.51, 14.38], [6.06, 7.44, 15.72], [-1.71, 6.01, 15.72], [3.41, 0.0, 15.72], [0.0, 5.97, 17.03], [-2.59, 7.47, 16.97], [6.88, 5.99, 18.2], [-0.87, 7.45, 18.2], [-0.84, 4.49, 18.2], [-4.3, 7.53, 19.55], [0.91, 4.44, 19.55], [-1.79, 5.96, 19.56], [-0.82, 4.52, 20.86], [6.85, 5.99, 20.85], [-0.85, 7.42, 20.86], [0.01, 5.98, 21.86], [7.76, 1.49, 6.92], [4.26, 1.5, 7.83], [6.92, 2.93, 7.82], [6.94, 0.04, 7.83], [3.46, 3.04, 9.18], [3.49, 8.92, 9.18], [5.98, 1.48, 9.18], [6.92, 0.01, 10.5], [4.29, 1.5, 10.5], [6.9, 2.96, 10.5], [5.17, 2.98, 11.75], [7.76, 1.49, 11.77], [6.0, 4.48, 13.04], [3.47, 2.96, 13.04], [6.06, 1.53, 13.04], [4.34, 1.45, 14.38], [6.85, 0.0, 14.38], [6.92, 3.03, 14.38], [3.47, 2.96, 15.72], [6.06, 1.53, 15.72], [6.0, 4.48, 15.72], [7.76, 1.49, 17.03], [5.17, 2.99, 16.97], [4.29, 1.51, 18.2], [6.9, 2.97, 18.19], [6.92, 0.01, 18.2], [3.46, 3.05, 19.55], [3.5, 8.92, 19.56], [5.97, 1.47, 19.55], [6.94, 0.04, 20.85], [4.26, 1.51, 20.86], [6.9, 2.94, 20.83], [7.75, 1.5, 21.86], [5.18, 5.97, 6.92], [1.67, 5.99, 7.83], [4.33, 7.41, 7.82], [4.35, 4.52, 7.83], [0.88, 7.52, 9.18], [6.08, 4.44, 9.18], [3.39, 5.96, 9.18], [4.33, 4.49, 10.5], [1.7, 5.98, 10.5], [4.31, 7.44, 10.5], [2.58, 7.47, 11.75], [5.18, 5.97, 11.77], [3.41, 8.96, 13.04], [0.88, 7.44, 13.04], [3.47, 6.01, 13.04], [1.75, 5.93, 14.38], [4.26, 4.48, 14.38], [4.34, 7.51, 14.38], [0.88, 7.44, 15.72], [3.47, 6.01, 15.72], [3.41, 8.96, 15.72], [5.18, 5.98, 17.03], [2.59, 7.47, 16.97], [1.71, 5.99, 18.19], [4.31, 7.45, 18.19], [4.33, 4.49, 18.2], [0.87, 7.53, 19.55], [6.08, 4.44, 19.55], [3.39, 5.95, 19.55], [4.35, 4.51, 20.85], [1.68, 5.99, 20.83], [4.32, 7.42, 20.85], [5.17, 5.98, 21.87], [6.79, 5.97, 33.23], [4.4, 4.58, 33.22], [4.4, 7.35, 33.22], [6.92, 2.98, 33.34], [5.23, 2.98, 31.07], [7.77, 4.45, 31.07], [7.77, 1.52, 31.07], [5.2, 5.97, 31.0], [6.89, 5.98, 28.78], [4.36, 4.51, 28.78], [4.35, 7.43, 28.78], [6.92, 2.98, 28.78], [5.24, 2.97, 26.47], [7.78, 4.45, 26.48], [7.78, 1.52, 26.57], [5.2, 5.97, 26.56], [6.83, 5.97, 24.35], [4.38, 4.56, 24.36], [4.38, 7.39, 24.37], [6.93, 2.98, 24.25], [1.62, 8.95, 33.23], [-0.78, 7.57, 33.22], [4.4, 1.38, 33.22], [1.74, 5.97, 33.34], [0.05, 5.97, 31.07], [2.6, 7.44, 31.07], [2.6, 4.5, 31.07], [0.02, 8.96, 31.0], [1.72, 8.96, 28.78], [-0.82, 7.5, 28.78], [4.35, 1.46, 28.78], [1.75, 5.97, 28.78], [0.07, 5.97, 26.57], [2.58, 7.44, 26.48], [2.59, 4.51, 26.48], [0.02, 8.96, 26.55], [6.91, 0.08, 24.38], [-0.76, 7.44, 24.38], [4.28, 1.44, 24.36], [1.75, 5.97, 24.24], [1.62, 2.98, 33.23], [-0.78, 1.59, 33.22], [-0.78, 4.36, 33.22], [-3.43, 8.96, 33.34], [-5.12, 8.96, 31.07], [2.6, 1.46, 31.07], [-2.58, 7.49, 31.07], [0.02, 2.98, 31.0], [1.72, 2.99, 28.78], [-0.82, 1.52, 28.78], [-0.82, 4.45, 28.78], [-3.43, 8.96, 28.78], [0.06, 0.01, 26.47], [2.6, 1.45, 26.57], [-2.58, 7.5, 26.48], [0.02, 2.98, 26.55], [1.74, 2.91, 24.38], [-0.89, 1.55, 24.36], [-0.76, 4.51, 24.38], [1.75, -0.01, 24.24]], "largest_force_eV_per_A": 0.07}, "run_times": ["structure search with the learned potential PET-MAD and D3 (192 atoms): 241 s on 16 vCPUs (Intel Xeon).", "r²SCAN+rVV10 relaxation of a slab in our DFT code, 2 runs (60 to 192 atoms): 113 to 636 s each on 16 vCPUs (Intel Xeon).", "r²SCAN+rVV10 single point of a slab in our DFT code (192 atoms): 253 s on 60 vCPUs (AMD EPYC).", "r²SCAN+rVV10 relaxation of a slab in our DFT code (132 atoms): 857 s on 16 vCPUs (Intel Xeon).", "r²SCAN+rVV10 single point of a slab in our DFT code (132 atoms): 644 s on 16 vCPUs (Intel Xeon).", "r²SCAN+rVV10 single point of a slab in our DFT code (60 atoms): 132 s on 16 vCPUs (Intel Xeon)."]}